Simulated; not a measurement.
{"formula": "MgGeP2", "space_group": "I-42d", "property": "Bader charges", "method": {"name": "r²SCAN, with Bader's analysis of the density", "program": "our DFT code", "known_error": "In our tests on over 100 crystals, our DFT code's and VASP's mean charges of an element differed by 0.01 e in the median, and by about 0.3 e at most, in perchlorates, where our DFT code's match a calculation with all the electrons."}, "notes": ["A Bader charge is not an oxidation state: in a salt it's usually smaller, and in an alloy it also counts how the atoms share the space.", "Our own script averages the atoms' charges, and gives any maximum of the density on a bond between two like atoms of a non-metal or metalloid to those atoms.", "The remaining notes are on the crystal's structure and ground state.", "The gap in r²SCAN is typically 20 to 30% too narrow, by our tests."], "values": {"mean_charges_e": {"Mg": 1.62, "Ge": 0.78, "P": -1.2}, "mean_basin_volumes_Å3": {"Mg": 6.8, "Ge": 16.8, "P": 32.3}}, "structure": {"cell": {"a": 5.766, "c": 10.611}, "sites": [["Mg", "4a", 0, 0, 0], ["Ge", "4b", 0, 0, 0.5], ["P", "8d", 0.2805, 0.25, 0.125]], "relaxed_in": "r²SCAN", "starting_structure": "a calculated one from the Materials Project"}, "ground_state": {"method": "r²SCAN", "program": "our DFT code", "energy_above_hull_meV_per_atom": 4, "magnetic_order": "none"}, "run_times": {"this_property": ["Our DFT code, r²SCAN single point with Bader charges (8 atoms, 245 k-points): 9 s on 4 vCPUs (AMD EPYC)."]}}